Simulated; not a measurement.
{"formula": "Ba5Ga2Sb", "space_group": "I4/mcm", "property": "plasma frequency and Fermi velocity", "method": {"name": "r²SCAN", "program": "The DFT code and BoltzTraP2 26.3.1", "known_error": "In our tests on 28 metals, its plasma frequencies missed the measured ones by 13% in the median and were mostly too high, most of all in the magnets Fe and FeSn, at 1.7 and 2.6 times the measured."}, "notes": ["BoltzTraP2 interpolated the bands from 89 irreducible k-points. The sums over the Fermi surface are at 300 K, without spin–orbit coupling. The plasma frequency is Drude's, unscreened. All electrons are taken to have one mean free path λ, which isn't calculated. Correlations that make electrons heavier are left out.", "These are the figures of the magnetic order that is given, and can change much with that order."], "caution": "The crystal's structure or ground state is in some doubt; see the notes after the results.", "structure": {"cell": {"a": 8.947, "c": 16.24}, "sites": [["Ba", "4c", 0, 0, 0], ["Ba", "16l", 0.1781, 0.6781, 0.1434], ["Ga", "8h", 0.3983, 0.8983, 0], ["Sb", "4a", 0, 0, 0.25]], "relaxed_in": "r²SCAN", "starting_structure": "a calculated one from the Alexandria database"}, "values": {"plasma_frequency_eV": 1.77, "rms_fermi_velocity_1e5_m_per_s": 3.34, "resistivity_times_mean_free_path_1e-16_ohm_m2": 56.0, "lowest_plasma_frequency_eV": 1.01, "highest_plasma_frequency_eV": 2.04, "resistivity_times_mean_free_path_along_best_axis_1e-16_ohm_m2": 42.6, "resistivity_times_mean_free_path_along_worst_axis_1e-16_ohm_m2": 151, "spin_polarisation_of_current_percent": 4}, "ground_state": {"method": "r²SCAN", "program": "dft", "energy_above_hull_meV_per_atom": 0, "magnetic_order": "ferromagnetic", "kind_of_order_is_decided_in_this_method": false}, "notes_on_the_results": {"notes": ["The plasma frequency is 2.04 eV in the ab plane and 1.01 along c, with a root mean square of 1.77.", "The resistivity times λ is 42.6 × 10⁻¹⁶ Ω m² in the ab plane and 151 along c, with a harmonic mean of 56.0.", "The mean plasma frequency is 1.28 eV for the majority spin and 1.22 eV for the minority spin, which add in squares. In these sums the two spins have 0.29 and 0.15 states per eV and atom, with root-mean-square velocities of 2.96 and 3.97 × 10⁵ m/s. With one relaxation time, the current's spin polarisation is 4%, in favour of the majority spin.", "The remaining notes are on the crystal's structure and ground state.", "The magnetic order is undecided, since the lowest states are too close to rank with confidence. DFT often gives a metal weak moments that the real one lacks, so this one's may not be real."]}, "run_times": {"this_property": ["r²SCAN single point with band energies, 5 runs (16 atoms, 147 k-points, spin-polarised): from 27 s (bands at 46 k-points) to 2.8 min (bands at 320 k-points) on 16 vCPUs (AMD EPYC), summing to 6.6 min.", "BoltzTraP2, band interpolation and Boltzmann transport, 3 runs (16 atoms, 15 bands): from 3 s (20 irreducible k-points) to 4 s (46 irreducible k-points) on 4 vCPUs, summing to 10 s.", "Together these used 1.8 vCPU-hours."]}}